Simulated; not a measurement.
{"formula": "C13H10N2O3", "space_group": "P-1", "property": "relaxed structure and formation energy", "method": {"name": "r²SCAN+rVV10", "program": "dft", "known_error": "On molecular and organic crystals with hydrogen in our tests, none with a Hubbard U, it put 14 formation energies 0.1 eV per atom below their measured enthalpies, and made volumes 5% too small, on average. Its competing phases and elements may have used any of our builds. Put on one zero, their energies agreed within 0.13 meV per atom in nine of ten, but about one magnetic run in fifty ended in another state."}, "notes": ["The hull is built from a list of measured and predicted phases of these elements, in the same method. Most of those were relaxed by a learned potential and then loosely by DFT, which in a few left the potential's cell as it was.", "The formation energy leaves out zero-point energy, which matters with so much hydrogen, and in our tests those of compounds rich in N–H bonds lay 0.06 to 0.19 eV per atom below their measured enthalpies.", "The cohesive energy is relative to free atoms, and not to free molecules.", "An organic compound can lie far above the hull and still keep, since its bonds change only over high barriers.", "The groups are judged by their atoms' distances, and leave out bonds to metals.", "A label such as C1 counts that element's sites, in the structure's order.", "The formation energy is relative to graphite, H₂ molecules, O₂ molecules and N₂ molecules.", "Our list of phases has no other structure of this formula, so none was compared."], "caution": "Some of these results are doubtful; see the notes after them.", "values": {"formation_energy_eV_per_atom": -0.114, "energy_above_hull_meV_per_atom": 314, "cohesive_energy_eV_per_atom": 5.18, "band_gap_eV": 1.99, "gap_is_direct": false, "least_direct_gap_eV": 2.09, "density_g_per_cm3": 1.56, "volume_Å3_per_atom": 9.19, "magnetic_order": "none", "covalent_groups_of_non_metals_per_formula_unit": {"C13H10N2O3": 1}, "dimensions_of_bonding": 0, "is_polar": false, "nearest_neighbours_Å": {"H–N": 1.02, "C–H": 1.08, "C–O": 1.23, "O–N": 1.23, "C–C": 1.38}, "neighbours": {"C1, C2, C3, C5, C6, C7, C8, C12 and C13": "1 H at 1.08 to 1.09 Å and 2 C at 1.38 to 1.40 Å (C–C–C 118 to 121°)", "C4 and C9": "2 C at 1.39 to 1.40 Å and 1 N at 1.41 to 1.46 Å", "C10": "3 C (2 at 1.40 and 1 at 1.49 Å)", "C11": "1 O at 1.23 Å, 1 N at 1.36 Å and 1 C at 1.49 Å", "H1": "1 N at 1.02 Å, facing 1 O at 2.04 Å (N–H···O 159°)", "H2, H3, H4, H5, H6, H7, H8, H9 and H10": "1 C at 1.08 to 1.09 Å", "O1 and O3": "1 N at 1.23 Å", "O2": "1 C at 1.23 Å", "N1": "1 H at 1.02 Å and 2 C at 1.36 and 1.41 Å (C–N–C 125°)", "N2": "2 O at 1.23 Å (124° apart) and 1 C at 1.46 Å"}, "lowest_mixture_of_other_formulas": [{"formula": "C", "share_of_atoms": 0.446}, {"formula": "(NH4)2CO3·H2O", "space_group": "Pnma", "share_of_atoms": 0.304, "formation_energy_eV_per_atom": -0.855, "structure_is_from": "OQMD"}, {"formula": "NH3·H2O", "space_group": "Pbca", "share_of_atoms": 0.25, "formation_energy_eV_per_atom": -0.675}], "energy_above_that_mixture_meV_per_atom": 314}, "structure": {"cell": {"a": 5.196, "b": 7.904, "c": 12.945, "alpha": 100.91, "beta": 98.59, "gamma": 92.15}, "sites": [["C", "2i", 0.0651, 0.4507, 0.1563], ["C", "2i", 0.0793, 0.3527, 0.7008], ["C", "2i", 0.1195, 0.441, 0.806], ["C", "2i", 0.1465, 0.6266, 0.3677], ["C", "2i", 0.2037, 0.9345, 0.8046], ["C", "2i", 0.1993, 0.8456, 0.701], ["C", "2i", 0.288, 0.4287, 0.2252], ["C", "2i", 0.3302, 0.5158, 0.3308], ["C", "2i", 0.4005, 0.063, 0.8475], ["C", "2i", 0.3936, 0.8838, 0.6434], ["C", "2i", 0.4089, 0.7889, 0.5336], ["C", "2i", 0.4043, 0.896, 0.2078], ["C", "2i", 0.4077, 0.9887, 0.3098], ["H", "2i", 0.0102, 0.754, 0.5011], ["H", "2i", 0.0336, 0.3818, 0.0743], ["H", "2i", 0.0472, 0.7439, 0.6673], ["H", "2i", 0.0587, 0.9049, 0.8516], ["H", "2i", 0.2227, 0.2687, 0.6706], ["H", "2i", 0.2975, 0.4281, 0.8584], ["H", "2i", 0.2566, 0.9634, 0.355], ["H", "2i", 0.2545, 0.7947, 0.1711], ["H", "2i", 0.4303, 0.343, 0.196], ["H", "2i", 0.5048, 0.4998, 0.3839], ["O", "2i", 0.2446, 0.1096, 0.0074], ["O", "2i", 0.3798, 0.2224, 0.4989], ["O", "2i", 0.4391, 0.7168, 0.0099], ["N", "2i", 0.1783, 0.719, 0.474], ["N", "2i", 0.4029, 0.1589, 0.956]], "relaxed_in": "r²SCAN+rVV10", "before_relaxation": {"source": "a measured one from the Crystallography Open Database", "space_group": "P-1", "cell": {"a": 5.218, "b": 8.412, "c": 13.249, "alpha": 102.61, "beta": 98.64, "gamma": 92.87}, "sites": [["C", "2i", 0.0686, 0.4556, 0.1631], ["C", "2i", 0.0703, 0.3503, 0.6981], ["C", "2i", 0.1099, 0.4371, 0.8005], ["C", "2i", 0.1468, 0.6301, 0.3705], ["C", "2i", 0.2054, 0.9338, 0.804], ["C", "2i", 0.2065, 0.8464, 0.7037], ["C", "2i", 0.2811, 0.4351, 0.2326], ["C", "2i", 0.3235, 0.5205, 0.3359], ["C", "2i", 0.3942, 0.062, 0.8462], ["C", "2i", 0.3936, 0.8852, 0.6458], ["C", "2i", 0.4071, 0.7905, 0.5367], ["C", "2i", 0.4175, 0.8953, 0.2085], ["C", "2i", 0.419, 0.9865, 0.3085], ["H", "2i", 0.0414, 0.7339, 0.5044], ["H", "2i", 0.0443, 0.399, 0.0933], ["H", "2i", 0.0807, 0.76, 0.6738], ["H", "2i", 0.0811, 0.9075, 0.8426], ["H", "2i", 0.1896, 0.2782, 0.6749], ["H", "2i", 0.2572, 0.4242, 0.8461], ["H", "2i", 0.2917, 0.9614, 0.346], ["H", "2i", 0.2936, 0.8077, 0.1787], ["H", "2i", 0.3991, 0.3619, 0.2094], ["H", "2i", 0.4683, 0.5051, 0.3819], ["O", "2i", 0.2376, 0.1149, 0.0032], ["O", "2i", 0.3829, 0.2201, 0.4945], ["O", "2i", 0.449, 0.7238, 0.0116], ["N", "2i", 0.1794, 0.7214, 0.4763], ["N", "2i", 0.3942, 0.1583, 0.9538]]}}, "measured": ["Measured at an unlisted temperature: a = 5.218 Å, b = 8.412 Å, c = 13.249 Å, α = 102.61°, β = 98.64° and γ = 92.87° (Adams et al., Chemical Communications, 2001; COD 7114804). The relaxed volume is 7.9% smaller. In the measured cell, the relaxed fractional coordinates put every atom but H within 0.12 Å of its measured place, and every H within 0.29 Å. A measured place of H is often rough, above all where it was found with X-rays, which hardly see H and put it too near the atom that it is bonded to."], "notes_on_the_results": {"notes": ["DFT reaches this structure both by itself and after a learned potential has taken the relaxation's first steps. No distortion of lower symmetry was looked for, except any that an order of spins or orbitals brings, so the crystal may be unstable against one.", "Its volume ends 8% smaller and its cell's b ends 6% shorter than in the measured structure from which it began. The calculation leaves out thermal and zero-point expansion.", "The strongest bonds, judged by their lengths, form separate C₁₃H₁₀O₃N₂ groups, and the shortest contact between those is H–O at 2.04 Å. Between atoms other than H it is O–N at 2.91 Å.", "No moments survive from a start with parallel spins.", "The band gap is indirect, from a point near k = (−0.04, 0.03, 0.28) to a point near k = (0.46, 0.37, 0.06). The least direct gap lies at the zone-boundary point k = (0.5, −0.5, 0). Here k is in the reciprocal axes of the conventional cell.", "In our tests on crystals of molecules, so narrow a gap in r²SCAN+rVV10 was typically 25 to 40% narrower than HSE06's, which may itself be too narrow."]}, "run_times": {"relaxation_and_ground_state": ["The learned potential PET-MAD, first guess at the structure, which DFT may not use (56 atoms): 31 s on 4 vCPUs (Intel Xeon).", "r²SCAN+rVV10 single point, 2 runs (56 atoms, 20 k-points, spin-polarised): 17 to 23 s each on 16 vCPUs (Intel Xeon).", "r²SCAN+rVV10 relaxation, 5 runs (56 atoms): from 11 s (20 k-points, 2 steps) to 50 s (96 k-points, 2 steps) on 16 vCPUs (Intel Xeon), summing to 2.2 min.", "r²SCAN+rVV10 single point with band energies, 3 runs (56 atoms, 20 k-points): from 10 s (bands at 15 k-points) to 38 s (bands at 46 k-points) on 16 vCPUs (Intel Xeon), summing to 78 s.", "Together these used 70 vCPU-minutes."]}}